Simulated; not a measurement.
{"series": "P on Ge in Si₃Ge", "what_changes": "the dopant's concentration, and with it the shape of its ordered array", "about": "These values are gathered from the members' own records, and the series may have further members that aren't given here. A pair of members is compared in the methods that have both. The methods disagree on it if two put it in opposite orders, each by more than any stated margin, and it's otherwise too close to tell if one is within that margin. Signs are counted likewise. A percentage is null where the mean size is within the margin. Agreement between methods doesn't show that they're right.", "quantities": [{"quantity": "free electrons for each dopant, with holes negative", "methods_and_checks": ["Plane-wave PAW calculations in VASP 6.6.1 (our patched build) of ordered supercells with the undoped lattice, on r²SCAN's structures (with rVV10 in a layered host), with no spin–orbit coupling. Our own script unfolds their bands onto the host's."], "members": [{"member": "1.56% of the Ge sites (1.9×10²⁰ cm⁻³)", "r²SCAN": 1.0, "TASK": 1.0, "LAK": 1.0}, {"member": "2.08% of the Ge sites (2.5×10²⁰ cm⁻³)", "r²SCAN": 1.0, "TASK": 1.0, "LAK": 1.0}, {"member": "3.12% of the Ge sites (3.8×10²⁰ cm⁻³)", "HSE06": 1.0, "r²SCAN": 1.0, "TASK": 1.0, "LAK": 1.0}, {"member": "6.25% of the Ge sites (7.5×10²⁰ cm⁻³)", "HSE06": 1.0, "r²SCAN": 1.0, "TASK": 1.0, "LAK": 1.0}, {"member": "12.5% of the Ge sites (1.5×10²¹ cm⁻³)", "HSE06": 1.0, "r²SCAN": 1.0, "TASK": 1.0, "LAK": 1.0}], "agreement": {"margin": 0.15, "all methods": {"on_each_member's_sign": {"agree": 5, "disagree": 0}, "on_each_pair's_order": {"agree": 0, "disagree": 0, "too_close_to_tell": 10}}, "TASK against r²SCAN": {"on_each_member's_sign": {"agree": 5, "disagree": 0}, "on_each_pair's_order": {"agree": 0, "disagree": 0, "too_close_to_tell": 10}, "mean_difference": 0.0, "mean_absolute_difference_as_percent_of_the_mean_size": 0.0, "mean_absolute_difference_in_changes_between_members_as_percent_of_their_mean_size": null}, "LAK against r²SCAN": {"on_each_member's_sign": {"agree": 5, "disagree": 0}, "on_each_pair's_order": {"agree": 0, "disagree": 0, "too_close_to_tell": 10}, "mean_difference": 0.0, "mean_absolute_difference_as_percent_of_the_mean_size": 0.0, "mean_absolute_difference_in_changes_between_members_as_percent_of_their_mean_size": null}, "HSE06 against r²SCAN": {"on_each_member's_sign": {"agree": 3, "disagree": 0}, "on_each_pair's_order": {"agree": 0, "disagree": 0, "too_close_to_tell": 3}, "mean_difference": 0.0, "mean_absolute_difference_as_percent_of_the_mean_size": 0.0, "mean_absolute_difference_in_changes_between_members_as_percent_of_their_mean_size": null}}}, {"quantity": "the change in the gap between the host's band edges, at the undoped lattice, in eV", "methods_and_checks": ["Plane-wave PAW calculations in VASP 6.6.1 (our patched build) of ordered supercells with the undoped lattice, on r²SCAN's structures (with rVV10 in a layered host), with no spin–orbit coupling. Our own script unfolds their bands onto the host's. None of these functionals has the carriers' dynamical screening, which narrows a real doped crystal's gap, and only the hybrid has part of their exchange. The gap's narrowing by carriers missed our check: for Si in β-Ga₂O₃ and Zn in GaAs, HSE06 gave only about 12% of that inferred from measurements, and the meta-GGAs about 5%. For 11 isovalent dopants in tetrahedral hosts and In₂O₃, HSE06's change of gap, with the lattice free, always had the measured sign, and a median error of 0.02 eV, or 18% (15 to 34% in the meta-GGAs). It missed our check on the differences between one host's dopants. The array's shape matters. For 147 dopants in two shapes of cell, scaled to one concentration, r²SCAN's change of gap differed by a median of 0.012 eV (28% of it), and for one in ten by over 0.04 eV, or more than its own size. The edges are the host's own, at Γ and at M, and each is the mean of any states that the dopant splits, at one k-point of the cell. Its own states, a split-off one or another valley may lie further into the gap."], "members": [{"member": "1.56% of the Ge sites (1.9×10²⁰ cm⁻³)", "r²SCAN": -0.02, "TASK": -0.03, "LAK": -0.024}, {"member": "2.08% of the Ge sites (2.5×10²⁰ cm⁻³)", "r²SCAN": -0.021, "TASK": -0.03, "LAK": -0.024}, {"member": "3.12% of the Ge sites (3.8×10²⁰ cm⁻³)", "HSE06": -0.056, "r²SCAN": -0.036, "TASK": -0.047, "LAK": -0.042}, {"member": "6.25% of the Ge sites (7.5×10²⁰ cm⁻³)", "HSE06": -0.043, "r²SCAN": -0.007, "TASK": -0.025, "LAK": -0.011}, {"member": "12.5% of the Ge sites (1.5×10²¹ cm⁻³)", "HSE06": -0.073, "r²SCAN": -0.019, "TASK": -0.047, "LAK": -0.024}], "agreement": {"margin": 0.01, "all methods": {"on_each_member's_sign": {"agree": 4, "disagree": 0, "too_close_to_tell": 1}, "on_each_pair's_order": {"agree": 4, "disagree": 1, "too_close_to_tell": 5}}, "TASK against r²SCAN": {"on_each_member's_sign": {"agree": 4, "disagree": 0, "too_close_to_tell": 1}, "on_each_pair's_order": {"agree": 4, "disagree": 0, "too_close_to_tell": 6}, "mean_difference": -0.0152, "mean_absolute_difference_as_percent_of_the_mean_size": 73.8, "mean_absolute_difference_in_changes_between_members_as_percent_of_their_mean_size": 76.7}, "LAK against r²SCAN": {"on_each_member's_sign": {"agree": 4, "disagree": 0, "too_close_to_tell": 1}, "on_each_pair's_order": {"agree": 7, "disagree": 0, "too_close_to_tell": 3}, "mean_difference": -0.0044, "mean_absolute_difference_as_percent_of_the_mean_size": 21.4, "mean_absolute_difference_in_changes_between_members_as_percent_of_their_mean_size": 11.7}, "HSE06 against r²SCAN": {"on_each_member's_sign": {"agree": 2, "disagree": 0, "too_close_to_tell": 1}, "on_each_pair's_order": {"agree": 2, "disagree": 1}, "mean_difference": -0.0367, "mean_absolute_difference_as_percent_of_the_mean_size": 177.4, "mean_absolute_difference_in_changes_between_members_as_percent_of_their_mean_size": 117.2}}}, {"quantity": "the Fermi level's depth into the conduction band, in eV", "methods_and_checks": ["Plane-wave PAW calculations in VASP 6.6.1 (our patched build) of ordered supercells with the undoped lattice, on r²SCAN's structures (with rVV10 in a layered host), with no spin–orbit coupling. Our own script unfolds their bands onto the host's. The rise of the absorption edge, or of the Fermi level over the valence edge, missed our check: for 10 donors in oxides and GaN, HSE06's was always above the measured one, by a median of 0.24 eV, or 82%, and the meta-GGAs' by 0.23 to 0.29 eV. It had the right order in 39 of the 41 pairs of one lab's samples that differ by over 0.05 eV. Between two shapes of cell, for 120 donors and acceptors in r²SCAN, the dopant's effect on the Fermi level differed by a median of 0.006 eV (2% of its depth), and for one in ten by over 0.04 eV (9%). Its effect on the mass differed by under 4% of the mass for nine in ten."], "members": [{"member": "1.56% of the Ge sites (1.9×10²⁰ cm⁻³)", "r²SCAN": 0.227, "TASK": 0.27, "LAK": 0.202}, {"member": "2.08% of the Ge sites (2.5×10²⁰ cm⁻³)", "r²SCAN": 0.25, "TASK": 0.294, "LAK": 0.221}, {"member": "3.12% of the Ge sites (3.8×10²⁰ cm⁻³)", "HSE06": 0.3, "r²SCAN": 0.295, "TASK": 0.342, "LAK": 0.262}, {"member": "6.25% of the Ge sites (7.5×10²⁰ cm⁻³)", "HSE06": 0.42, "r²SCAN": 0.406, "TASK": 0.472, "LAK": 0.372}, {"member": "12.5% of the Ge sites (1.5×10²¹ cm⁻³)", "HSE06": 0.56, "r²SCAN": 0.536, "TASK": 0.612, "LAK": 0.494}], "agreement": {"margin": 0.03, "all methods": {"on_each_member's_sign": {"agree": 5, "disagree": 0}, "on_each_pair's_order": {"agree": 9, "disagree": 0, "too_close_to_tell": 1}}, "TASK against r²SCAN": {"on_each_member's_sign": {"agree": 5, "disagree": 0}, "on_each_pair's_order": {"agree": 9, "disagree": 0, "too_close_to_tell": 1}, "mean_difference": 0.0552, "mean_absolute_difference_as_percent_of_the_mean_size": 16.1, "mean_absolute_difference_in_changes_between_members_as_percent_of_their_mean_size": 11.4}, "LAK against r²SCAN": {"on_each_member's_sign": {"agree": 5, "disagree": 0}, "on_each_pair's_order": {"agree": 9, "disagree": 0, "too_close_to_tell": 1}, "mean_difference": -0.0326, "mean_absolute_difference_as_percent_of_the_mean_size": 9.5, "mean_absolute_difference_in_changes_between_members_as_percent_of_their_mean_size": 5.0}, "HSE06 against r²SCAN": {"on_each_member's_sign": {"agree": 3, "disagree": 0}, "on_each_pair's_order": {"agree": 3, "disagree": 0}, "mean_difference": 0.0143, "mean_absolute_difference_as_percent_of_the_mean_size": 3.5, "mean_absolute_difference_in_changes_between_members_as_percent_of_their_mean_size": 7.9}}}, {"quantity": "the electrons' optical mass, in free electron masses", "methods_and_checks": ["Plane-wave PAW calculations in VASP 6.6.1 (our patched build) of ordered supercells with the undoped lattice, on r²SCAN's structures (with rVV10 in a layered host), with no spin–orbit coupling. Our own script unfolds their bands onto the host's. The masses missed our check against measured plasma energies: for 10 pairs of host and dopant, HSE06's median error was 32%, and the meta-GGAs' 19 to 34%. In HSE06, Mo in In₂O₃ got no mass, and counts as a miss. P in Ge was within 1%, Sn in In₂O₃ about 10% too light, C in GaAs 45% too heavy, and Nb in SrTiO₃ 65% too light. Two labs' masses for Al in ZnO themselves differ by a factor of 1.8. Between two shapes of cell, for 120 donors and acceptors in r²SCAN, the dopant's effect on the Fermi level differed by a median of 0.006 eV (2% of its depth), and for one in ten by over 0.04 eV (9%). Its effect on the mass differed by under 4% of the mass for nine in ten."], "members": [{"member": "1.56% of the Ge sites (1.9×10²⁰ cm⁻³)", "r²SCAN": 0.455, "TASK": 0.449, "LAK": 0.45}, {"member": "2.08% of the Ge sites (2.5×10²⁰ cm⁻³)", "r²SCAN": 0.439, "TASK": 0.451, "LAK": 0.457}, {"member": "3.12% of the Ge sites (3.8×10²⁰ cm⁻³)", "HSE06": 0.42, "r²SCAN": 0.436, "TASK": 0.436, "LAK": 0.448}, {"member": "6.25% of the Ge sites (7.5×10²⁰ cm⁻³)", "HSE06": 0.433, "r²SCAN": 0.449, "TASK": 0.438, "LAK": 0.462}, {"member": "12.5% of the Ge sites (1.5×10²¹ cm⁻³)", "HSE06": 0.443, "r²SCAN": 0.468, "TASK": 0.459, "LAK": 0.482}], "agreement": {"margin": 0.04, "all methods": {"on_each_member's_sign": {"agree": 5, "disagree": 0}, "on_each_pair's_order": {"agree": 0, "disagree": 0, "too_close_to_tell": 10}}, "TASK against r²SCAN": {"on_each_member's_sign": {"agree": 5, "disagree": 0}, "on_each_pair's_order": {"agree": 0, "disagree": 0, "too_close_to_tell": 10}, "mean_difference": -0.0028, "mean_absolute_difference_as_percent_of_the_mean_size": 1.7, "mean_absolute_difference_in_changes_between_members_as_percent_of_their_mean_size": null}, "LAK against r²SCAN": {"on_each_member's_sign": {"agree": 5, "disagree": 0}, "on_each_pair's_order": {"agree": 0, "disagree": 0, "too_close_to_tell": 10}, "mean_difference": 0.0104, "mean_absolute_difference_as_percent_of_the_mean_size": 2.8, "mean_absolute_difference_in_changes_between_members_as_percent_of_their_mean_size": null}, "HSE06 against r²SCAN": {"on_each_member's_sign": {"agree": 3, "disagree": 0}, "on_each_pair's_order": {"agree": 0, "disagree": 0, "too_close_to_tell": 3}, "mean_difference": -0.019, "mean_absolute_difference_as_percent_of_the_mean_size": 4.2, "mean_absolute_difference_in_changes_between_members_as_percent_of_their_mean_size": null}}}, {"quantity": "the electrons' optical mass over that of the undoped host's rigid bands with as many, less one, in %", "methods_and_checks": ["Plane-wave PAW calculations in VASP 6.6.1 (our patched build) of ordered supercells with the undoped lattice, on r²SCAN's structures (with rVV10 in a layered host), with no spin–orbit coupling. Our own script unfolds their bands onto the host's. Between two shapes of cell, for 120 donors and acceptors in r²SCAN, the dopant's effect on the Fermi level differed by a median of 0.006 eV (2% of its depth), and for one in ten by over 0.04 eV (9%). Its effect on the mass differed by under 4% of the mass for nine in ten."], "members": [{"member": "1.56% of the Ge sites (1.9×10²⁰ cm⁻³)", "r²SCAN": 1.0, "TASK": 1.0, "LAK": 2.0}, {"member": "2.08% of the Ge sites (2.5×10²⁰ cm⁻³)", "r²SCAN": 1.0, "TASK": 1.0, "LAK": 2.0}, {"member": "3.12% of the Ge sites (3.8×10²⁰ cm⁻³)", "HSE06": 0.0, "r²SCAN": 1.0, "TASK": 1.0, "LAK": 2.0}, {"member": "6.25% of the Ge sites (7.5×10²⁰ cm⁻³)", "HSE06": 0.0, "r²SCAN": 2.0, "TASK": 2.0, "LAK": 2.0}, {"member": "12.5% of the Ge sites (1.5×10²¹ cm⁻³)", "HSE06": 0.0, "r²SCAN": 2.0, "TASK": 2.0, "LAK": 2.0}], "agreement": {"margin": 8.0, "all methods": {"on_each_member's_sign": {"agree": 0, "disagree": 0, "too_close_to_tell": 5}, "on_each_pair's_order": {"agree": 0, "disagree": 0, "too_close_to_tell": 10}}, "TASK against r²SCAN": {"on_each_member's_sign": {"agree": 0, "disagree": 0, "too_close_to_tell": 5}, "on_each_pair's_order": {"agree": 0, "disagree": 0, "too_close_to_tell": 10}, "mean_difference": 0.0, "mean_absolute_difference_as_percent_of_the_mean_size": null, "mean_absolute_difference_in_changes_between_members_as_percent_of_their_mean_size": null}, "LAK against r²SCAN": {"on_each_member's_sign": {"agree": 0, "disagree": 0, "too_close_to_tell": 5}, "on_each_pair's_order": {"agree": 0, "disagree": 0, "too_close_to_tell": 10}, "mean_difference": 0.6, "mean_absolute_difference_as_percent_of_the_mean_size": null, "mean_absolute_difference_in_changes_between_members_as_percent_of_their_mean_size": null}, "HSE06 against r²SCAN": {"on_each_member's_sign": {"agree": 0, "disagree": 0, "too_close_to_tell": 3}, "on_each_pair's_order": {"agree": 0, "disagree": 0, "too_close_to_tell": 3}, "mean_difference": -1.67, "mean_absolute_difference_as_percent_of_the_mean_size": null, "mean_absolute_difference_in_changes_between_members_as_percent_of_their_mean_size": null}}}, {"quantity": "the change in the gap once the lattice is free, in eV", "methods_and_checks": ["Plane-wave PAW calculations in VASP 6.6.1 (our patched build) of ordered supercells with the undoped lattice, on r²SCAN's structures (with rVV10 in a layered host), with no spin–orbit coupling. Our own script unfolds their bands onto the host's. None of these functionals has the carriers' dynamical screening, which narrows a real doped crystal's gap, and only the hybrid has part of their exchange. The gap's narrowing by carriers missed our check: for Si in β-Ga₂O₃ and Zn in GaAs, HSE06 gave only about 12% of that inferred from measurements, and the meta-GGAs about 5%. For 11 isovalent dopants in tetrahedral hosts and In₂O₃, HSE06's change of gap, with the lattice free, always had the measured sign, and a median error of 0.02 eV, or 18% (15 to 34% in the meta-GGAs). It missed our check on the differences between one host's dopants. The array's shape matters. For 147 dopants in two shapes of cell, scaled to one concentration, r²SCAN's change of gap differed by a median of 0.012 eV (28% of it), and for one in ten by over 0.04 eV, or more than its own size. The edges are the host's own, at Γ and at M, and each is the mean of any states that the dopant splits, at one k-point of the cell. Its own states, a split-off one or another valley may lie further into the gap. To that is added the undoped host's change of gap, in r²SCAN, under the strain that would free the doped cell."], "members": [{"member": "3.12% of the Ge sites (3.8×10²⁰ cm⁻³)", "HSE06": -0.069, "r²SCAN": -0.049, "TASK": -0.06, "LAK": -0.055}, {"member": "6.25% of the Ge sites (7.5×10²⁰ cm⁻³)", "HSE06": -0.06, "r²SCAN": -0.024, "TASK": -0.043, "LAK": -0.028}, {"member": "12.5% of the Ge sites (1.5×10²¹ cm⁻³)", "HSE06": -0.103, "r²SCAN": -0.049, "TASK": -0.077, "LAK": -0.054}], "agreement": {"margin": 0.01, "all methods": {"on_each_member's_sign": {"agree": 3, "disagree": 0}, "on_each_pair's_order": {"agree": 1, "disagree": 0, "too_close_to_tell": 2}}, "r²SCAN against HSE06": {"on_each_member's_sign": {"agree": 3, "disagree": 0}, "on_each_pair's_order": {"agree": 1, "disagree": 0, "too_close_to_tell": 2}, "mean_difference": 0.0367, "mean_absolute_difference_as_percent_of_the_mean_size": 47.4, "mean_absolute_difference_in_changes_between_members_as_percent_of_their_mean_size": 79.1}, "TASK against HSE06": {"on_each_member's_sign": {"agree": 3, "disagree": 0}, "on_each_pair's_order": {"agree": 2, "disagree": 0, "too_close_to_tell": 1}, "mean_difference": 0.0173, "mean_absolute_difference_as_percent_of_the_mean_size": 22.4, "mean_absolute_difference_in_changes_between_members_as_percent_of_their_mean_size": 39.5}, "LAK against HSE06": {"on_each_member's_sign": {"agree": 3, "disagree": 0}, "on_each_pair's_order": {"agree": 1, "disagree": 0, "too_close_to_tell": 2}, "mean_difference": 0.0317, "mean_absolute_difference_as_percent_of_the_mean_size": 40.9, "mean_absolute_difference_in_changes_between_members_as_percent_of_their_mean_size": 81.4}}}, {"quantity": "the lattice's mean linear strain over the dopants' density, in Å³", "methods_and_checks": ["r²SCAN in VASP 6.6.1 (our patched build): the stress of an ordered supercell, relaxed at the undoped lattice, over the host's stiffness. Against measured lattices, for 17 dopants in Si, Ge, diamond, GaAs, GaSb and two oxides, the median error in the strain over the dopants' density was 0.25 Å³, or 9%, with every sign right, which passed our check. In those oxides, Nb's in SrTiO₃ was 1% too large, and Sn's in In₂O₃ 37% too small. It has no layered host. "], "members": [{"member": "3.12% of the Ge sites (3.8×10²⁰ cm⁻³)", "r²SCAN": -2.6}, {"member": "6.25% of the Ge sites (7.5×10²⁰ cm⁻³)", "r²SCAN": -2.65}, {"member": "12.5% of the Ge sites (1.5×10²¹ cm⁻³)", "r²SCAN": -2.55}]}]}